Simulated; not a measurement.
{"formula": "ZrSi", "space_group": "Pnma", "property": "relaxed structure and ground state", "method": {"name": "PBE", "program": "VASP 6.6.1", "in_general": "The crystal is relaxed with density functional theory in VASP, a plane-wave PAW code, using PBE, a GGA functional, with spin. DFT starts from a learned potential's guess (PET-MAD or PET-OMat) where that lies near the starting structure, and from the starting structure too where the guess goes far. A few collinear magnetic orders are tried wherever a moment survives, and the relaxation keeps the starting symmetry unless such an order lowers it. All this is at 0 K, for perfectly ordered crystals, without zero-point energy, spin–orbit coupling, a Hubbard U or long-range dispersion forces. VASP gives the energies, forces and stresses, and our own optimiser moves the atoms and the cell, with the stress corrected for the finite cutoff."}, "values": {"volume_Å3_per_atom": 17.76, "density_g_per_cm3": 5.58, "formation_energy_eV_per_atom": -0.947, "band_gap_eV": 0.0, "magnetic_order": "none"}, "structure": {"cell": {"a": 7.023, "b": 3.8, "c": 5.323}, "sites": [["Zr", "4c", 0.1761, 0.25, 0.1256], ["Si", "4c", 0.0427, 0.25, 0.6384]], "relaxed_in": "PBE", "starting_structure": "a calculated one from the Materials Project", "before_relaxation": {"space_group": "Pnma", "cell": {"a": 7.007, "b": 3.793, "c": 5.317}, "sites": [["Zr", "4c", 0.1752, 0.25, 0.1246], ["Si", "4c", 0.0427, 0.25, 0.6369]]}}, "notes_on_the_results": {"notes": ["Relaxed ZrSi: space group Pnma, 8 atoms in the primitive cell, 17.76 Å³ per atom, 5.58 g/cm³", "Neighbours: Zr has 7 Si at 2.74 to 2.93 Å and 6 Zr (2 at 3.39 and 4 at 3.43 Å). Si has 2 Si at 2.48 Å (100° apart) and 7 Zr at 2.74 to 2.93 Å.", "Formation energy: −0.947 eV per atom, from hcp Zr (space group P6_3/mmc) and Si (space group Fd-3m).", "Magnetism: no moments. No lower state came from starting with parallel spins.", "Band gap (PBE): none, as the valence and conduction bands overlap, by at least 0.60 eV. The density of states at the Fermi level, averaged over about 0.1 eV, is 0.25 per eV per atom."]}, "run_times": {"this_calculation": ["VASP, PBE single point, 4 runs (8 atoms): from 21 s (168 k-points, light settings) to 45 s (168 k-points, spin-polarised, light settings) on 16 vCPUs (AMD EPYC), summing to 2.3 min.", "The learned potential PET-OMat, finite-difference Hessian to precondition DFT's relaxation, 2 runs (8 atoms): 7 to 10 s each on 4 vCPUs (AMD EPYC).", "VASP, PBE relaxation, 2 runs (8 atoms): 50 s (320 k-points, 2 steps) and 71 s (144 k-points, 3 steps) on 16 vCPUs (AMD EPYC).", "VASP, PBE single point with band energies (8 atoms, 320 k-points, bands at 660 k-points): 2.8 min on 16 vCPUs (AMD EPYC).", "Together these used 1.9 vCPU-hours."]}}